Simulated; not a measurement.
{"formula": "In2Te3", "space_group": "Imm2", "property": "the gap in a hybrid made for molecules, with unscreened exchange at long range", "method": {"name": "a long-range corrected hybrid, starting from the crystal as relaxed in r²SCAN+rVV10", "program": "dft", "settings": {"hybrid": "LC-wPBE"}, "run_in": "LC-ωPBE", "as_run": ["The DFT code calculated the crystal as relaxed in r²SCAN+rVV10, with no atom moved, in LC-ωPBE, which has no exact exchange at short range and 100% at long range, on PBE."], "in_general": "CAM-B3LYP (Yanai et al., 2004) and LC-ωPBE (Vydrov and Scuseria, 2006) lack a crystal's screening. Spin–orbit coupling and zero-point motion are left out. Allowing for those, in our tests CAM-B3LYP's gaps were 1 to 3 eV too wide in semiconductors and main-group oxides, and LC-ωPBE's 4 to 5, reaching 5 and 7 with partly filled d shells. CAM-B3LYP was within about 1 eV in alkali halides and alkaline-earth fluorides. The DFT code gives the levels and the moments. Our own scripts find the band edges, taking levels between the k-mesh's points from a like hybrid of shorter range.", "caveats": ["Spin–orbit coupling, which is left out, may narrow this gap. In our tests on 257 tellurides, pooled over methods from PBE and r²SCAN to hybrids and G₀W₀, it took 0.2 eV off the gap in the median, and up to 0.6.", "The real crystal is zinc blende with a third of its In sites empty, at random or in a large superstructure. This is a small ordered model of it, in Imm2."]}, "notes": ["The DFT code calculated the crystal as relaxed in r²SCAN+rVV10, with no atom moved, in LC-ωPBE, which has no exact exchange at short range and 100% at long range, on PBE."], "structure": {"cell": {"a": 4.377, "b": 13.18, "c": 6.246}, "sites": [["In", "4d", 0, 0.16, 0], ["Te", "2a", 0, 0, 0.2784], ["Te", "4d", 0, 0.3502, 0.2086]], "relaxed_in": "r²SCAN+rVV10", "starting_structure": "a calculated one from the Materials Project"}, "values": {"band_gap_by_LC-ωPBE_in_eV": 5.3}, "notes_on_the_results": {"notes": ["Band gap (LC-ωPBE): 5.30 eV, direct, at Γ. The valence bands are as high at the zone-boundary point k = (0, 1, 0), to within 0.01 eV. Spin–orbit coupling, which is left out, may narrow this gap. In our tests on 257 tellurides, pooled over methods from PBE and r²SCAN to hybrids and G₀W₀, it took 0.2 eV off the gap in the median, and up to 0.6. r²SCAN+rVV10's own gap is 0.56 eV, and its least direct gap is 0.61 eV. Here k is in the reciprocal axes of the conventional cell."]}, "run_times": {"this_calculation": ["LC-ωPBE single point (5 atoms, 72 k-points): 63 s on 16 vCPUs (Intel Xeon).", "The DFT code, double-range-separated hybrid single point with band energies (5 atoms, 72 k-points, bands at 3 k-points): 2.7 min on 16 vCPUs (Intel Xeon).", "Together these used 60 vCPU-minutes."]}}